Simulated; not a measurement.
{"series": "A metal's adatom takes a ligand from the terrace and desorbs (the metal and its face: Au on Au(111); the element that it takes: F; the atoms of that element that it already has: 2; its other ligands, which are O atoms: 0)", "what_changes": "the atoms of that element on the cell's terrace", "about": "These values are gathered from the members' own records, and the series may have further members that aren't given here. A pair of members is compared in the methods that have both. The methods disagree on it if two put it in opposite orders, each by more than any stated margin, and it's otherwise too close to tell if one is within that margin. Signs are counted likewise. A percentage is null where the mean size is within the margin. Agreement between methods doesn't show that they're right.", "quantities": [{"quantity": "the barrier to the ligand's uptake, from the lowest earlier minimum, in eV", "methods_and_checks": ["Plane-wave PAW DFT on slabs in the DFT code, with no zero-point terms. A learned potential proposed the structures, r²SCAN+rVV10 converged them, and any other method is a single point on those. This sort of step hasn't been checked against measurements. In a related check of 14 measured bonds of H, O, Cl and I atoms to metals, r²SCAN+rVV10 overbound by a mean 12% (28% in the four with a halogen), where RPBE erred by 5%. RPBE has no dispersion term, so can put a state that dispersion binds, as it does a large adsorbed molecule, far too high. The methods' agreement is therefore also counted without it. Each member's path starts from just one arrangement. So a difference of several tenths of an eV, or as much as a barrier itself, may only reflect the side from which the ligand comes, or a missed path."], "members": [{"member": "1", "note": "Its own record lists a doubt.", "r²SCAN+rVV10": 0.89, "rev-vdW-DF2": 0.76, "RPBE": 0.64}, {"member": "4", "note": "Its own record lists a doubt. The barrier counts from before a move of 2.6 Å to the path's start, whose own saddle wasn't located. ", "r²SCAN+rVV10": 0.84, "rev-vdW-DF2": 0.77, "RPBE": 0.71}, {"member": "9", "note": "Its own record lists a doubt. The barrier counts from before a move of 2.6 Å to the path's start, whose own saddle wasn't located. Its path ends 0.19 eV above the lowest adsorbed product found. DFT also followed a path whose top lies 0.43 eV lower. It was passed over for a side reaction or for its product, so there may be an easier way.", "r²SCAN+rVV10": 0.76, "rev-vdW-DF2": 0.66, "RPBE": 0.5}], "agreement": {"margin": 0.03, "all methods but RPBE": {"on_each_member's_sign": {"agree": 3, "disagree": 0}, "on_each_pair's_order": {"agree": 2, "disagree": 0, "too_close_to_tell": 1}}, "all methods": {"on_each_member's_sign": {"agree": 3, "disagree": 0}, "on_each_pair's_order": {"agree": 2, "disagree": 1}}, "rev-vdW-DF2 against r²SCAN+rVV10": {"on_each_member's_sign": {"agree": 3, "disagree": 0}, "on_each_pair's_order": {"agree": 2, "disagree": 0, "too_close_to_tell": 1}, "mean_difference": -0.1, "mean_absolute_difference_as_percent_of_the_mean_size": 12.0, "mean_absolute_difference_in_changes_between_members_as_percent_of_their_mean_size": 46.2}, "RPBE against r²SCAN+rVV10": {"on_each_member's_sign": {"agree": 3, "disagree": 0}, "on_each_pair's_order": {"agree": 2, "disagree": 1}, "mean_difference": -0.213, "mean_absolute_difference_as_percent_of_the_mean_size": 25.7, "mean_absolute_difference_in_changes_between_members_as_percent_of_their_mean_size": 100.0}}}, {"quantity": "the reaction energy of the ligand's uptake, to the lowest adsorbed product found, in eV", "methods_and_checks": ["Plane-wave PAW DFT on slabs in the DFT code, with no zero-point terms. A learned potential proposed the structures, r²SCAN+rVV10 converged them, and any other method is a single point on those. This sort of step hasn't been checked against measurements. In a related check of 14 measured bonds of H, O, Cl and I atoms to metals, r²SCAN+rVV10 overbound by a mean 12% (28% in the four with a halogen), where RPBE erred by 5%. RPBE has no dispersion term, so can put a state that dispersion binds, as it does a large adsorbed molecule, far too high. The methods' agreement is therefore also counted without it."], "members": [{"member": "1", "note": "Its own record lists a doubt.", "r²SCAN+rVV10": 0.76, "rev-vdW-DF2": 0.6, "RPBE": 0.36}, {"member": "4", "note": "Its own record lists a doubt.", "r²SCAN+rVV10": 0.64, "rev-vdW-DF2": 0.55, "RPBE": 0.39}, {"member": "9", "note": "Its own record lists a doubt.", "r²SCAN+rVV10": 0.22, "rev-vdW-DF2": 0.07}]}, {"quantity": "the desorption energy of the lowest adsorbed product found, in eV", "methods_and_checks": ["Plane-wave PAW DFT on slabs in the DFT code, with no zero-point terms. A learned potential proposed the structures, r²SCAN+rVV10 converged them, and any other method is a single point on those. This sort of step hasn't been checked against measurements. In a related check of 14 measured bonds of H, O, Cl and I atoms to metals, r²SCAN+rVV10 overbound by a mean 12% (28% in the four with a halogen), where RPBE erred by 5%. RPBE has no dispersion term, so can put a state that dispersion binds, as it does a large adsorbed molecule, far too high. The methods' agreement is therefore also counted without it."], "members": [{"member": "1", "note": "Its own record lists a doubt.", "r²SCAN+rVV10": 3.07, "rev-vdW-DF2": 2.58, "RPBE": 1.57}, {"member": "4", "note": "Its own record lists a doubt.", "r²SCAN+rVV10": 2.82, "rev-vdW-DF2": 2.35, "RPBE": 1.3}, {"member": "9", "note": "Its own record lists a doubt.", "r²SCAN+rVV10": 2.19, "rev-vdW-DF2": 1.71, "RPBE": 0.48}], "agreement": {"margin": 0.03, "all methods but RPBE": {"on_each_member's_sign": {"agree": 3, "disagree": 0}, "on_each_pair's_order": {"agree": 3, "disagree": 0}}, "all methods": {"on_each_member's_sign": {"agree": 3, "disagree": 0}, "on_each_pair's_order": {"agree": 3, "disagree": 0}}, "rev-vdW-DF2 against r²SCAN+rVV10": {"on_each_member's_sign": {"agree": 3, "disagree": 0}, "on_each_pair's_order": {"agree": 3, "disagree": 0}, "mean_difference": -0.48, "mean_absolute_difference_as_percent_of_the_mean_size": 17.8, "mean_absolute_difference_in_changes_between_members_as_percent_of_their_mean_size": 2.3}, "RPBE against r²SCAN+rVV10": {"on_each_member's_sign": {"agree": 3, "disagree": 0}, "on_each_pair's_order": {"agree": 3, "disagree": 0}, "mean_difference": -1.58, "mean_absolute_difference_as_percent_of_the_mean_size": 58.5, "mean_absolute_difference_in_changes_between_members_as_percent_of_their_mean_size": 23.9}}}, {"quantity": "the reaction energy, to the product in the gas, in eV", "methods_and_checks": ["Plane-wave PAW DFT on slabs in the DFT code, with no zero-point terms. A learned potential proposed the structures, r²SCAN+rVV10 converged them, and any other method is a single point on those. This sort of step hasn't been checked against measurements. In a related check of 14 measured bonds of H, O, Cl and I atoms to metals, r²SCAN+rVV10 overbound by a mean 12% (28% in the four with a halogen), where RPBE erred by 5%. RPBE has no dispersion term, so can put a state that dispersion binds, as it does a large adsorbed molecule, far too high. The methods' agreement is therefore also counted without it."], "members": [{"member": "1", "note": "Its own record lists a doubt.", "r²SCAN+rVV10": 3.83, "rev-vdW-DF2": 3.18, "RPBE": 1.93}, {"member": "4", "note": "Its own record lists a doubt.", "r²SCAN+rVV10": 3.47, "rev-vdW-DF2": 2.9, "RPBE": 1.69}, {"member": "9", "note": "Its own record lists a doubt.", "r²SCAN+rVV10": 2.42, "rev-vdW-DF2": 1.78, "RPBE": 0.2}], "agreement": {"margin": 0.03, "all methods but RPBE": {"on_each_member's_sign": {"agree": 3, "disagree": 0}, "on_each_pair's_order": {"agree": 3, "disagree": 0}}, "all methods": {"on_each_member's_sign": {"agree": 3, "disagree": 0}, "on_each_pair's_order": {"agree": 3, "disagree": 0}}, "rev-vdW-DF2 against r²SCAN+rVV10": {"on_each_member's_sign": {"agree": 3, "disagree": 0}, "on_each_pair's_order": {"agree": 3, "disagree": 0}, "mean_difference": -0.62, "mean_absolute_difference_as_percent_of_the_mean_size": 19.1, "mean_absolute_difference_in_changes_between_members_as_percent_of_their_mean_size": 5.7}, "RPBE against r²SCAN+rVV10": {"on_each_member's_sign": {"agree": 3, "disagree": 0}, "on_each_pair's_order": {"agree": 3, "disagree": 0}, "mean_difference": -1.97, "mean_absolute_difference_as_percent_of_the_mean_size": 60.7, "mean_absolute_difference_in_changes_between_members_as_percent_of_their_mean_size": 31.2}}}]}